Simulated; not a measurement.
{"fragment": "SiCl2", "formula": "SiCl2", "covered_by": "F*, 20 in the cell, or 14.8 a nm²", "face": "Mo₃Si(110)", "about": "Part of a network of reactions for the thermal atomic layer deposition of Mo3Si on itself. The slab was cut from the crystal at rev-vdW-DF2's lattice (a = 4.891 Å), and is 6.7 Å thick, with its lowest 44% of atoms held and Si outermost. In rev-vdW-DF2 it had the lowest surface energy of 15 endings of 5 low-index faces that aren't polar, each in its smallest cell, at chemical potentials midway between those of the film's equilibria with its two neighbouring solids. In rev-vdW-DF2's tests of this slab with Cl, CO and an adatom, a finer k-mesh than the energies' moved an energy of adsorption by up to 0.008 eV (0.5%), a wider cell (where the site was the same) by 0.005 eV (0.3%), and more held layers by 0.05 eV (3.1%), where the percentages are of those energies' mean size.", "method": "Plane-wave PAW DFT in our DFT code. rev-vdW-DF2 made the structures and vibrations, from starts that learned potentials proposed, and r²SCAN+rVV10, optB88-vdW and RPBE are single points on those structures. optB88-vdW is close kin to rev-vdW-DF2, so their agreement shows little. RPBE has no dispersion, so it binds large fragments too weakly, to the slab and to each other. A star marks what is adsorbed. Energies are electronic, with no zero-point energy unless they say so. PET-MAD ran with D3 dispersion. The slab is Mo48Si24, with its lowest 32 atoms held, in a cell of 1.35 nm² by 22.5 Å, with a dipole correction. Its k-mesh is 2×2 shifted for structures and 3×3 shifted for energies, which are extrapolated from a Gaussian smearing of 0.2 eV. Each energy had a search for lower electronic states. rev-vdW-DF2's also tested for a magnet, and the other methods have spin only where it found one. In a bond or a structure the slab's atoms are marked (s) and the layer's (l), and z is from the slab's highest atom under the layer alone. Atoms count as bonded within 1.22 times the sum of their covalent radii plus 0.1 Å, and hollows of different stacking aren't told apart. Wavenumbers are with the slab held still, so by the reduced mass the stretch of a bond to one of its atoms is too low, by up to about half where that atom is much the lighter. The layer is held still too, so the stretch of a heavy atom's bond to one of its light atoms can be several times too low. The layer's copies are spectators, and whatever the equation names is added to them. Every structure has that same count, which stay whole on the slab but are arranged anew, and its energy is taken against the layer alone, as its own search arranged it, which needn't be the lowest way. What is added can squeeze the spectators into the rest of a small cell, which can cost more than on a wide face at this coverage. Only a metal atom that is added, bare or in a complex, may bond to spectators, and not if one of its ligands is their like. Any other bond to one counts as another species, and so as another step. Whether such a layer would form, or last at a process's temperature, isn't tested here.", "the_layer_alone_in_rev-vdW-DF2": {"copies_by_their_bonds": {"F to 1 Mo and 1 Si": 13, "F to 1 Si": 7}, "it_rebuilds_the_face": "It moves atoms of the slab by up to about 1.2 Å."}, "known_errors": ["Against 9 binding energies of H, O and small molecules on Ru, Rh and Ir, derived from measurements, the mean absolute error was 0.33 eV (29% of the mean size) in rev-vdW-DF2, 0.49 (43%) in r²SCAN+rVV10, 0.33 (29%) in optB88-vdW and 0.29 (25%) in RPBE. In rev-vdW-DF2, all of them were too strong. RPBE's error is mostly that of NH₃ and two alkanes, which it binds too weakly or not at all. In rev-vdW-DF2, 7 differences between them of over 0.2 eV (0.61 on average) were 25% off, and 100% had the right sign. So rev-vdW-DF2 missed our pass mark (0.2 eV and 25%, with differences under 50% off and 85% right in sign). Trends between faces are barely tested. No measured case had a halogen, a precursor or a large ligand, or was on Mo or a compound.", "That check is of clean faces. Among spectators only two values were checked, water's binding among O on Ru and CO's barrier to burning among O on Rh (with 0.44 of a layer, against the measured 0.5), and the mean absolute error was 0.18 eV (20% of the mean size) in rev-vdW-DF2, 0.33 (37%) in r²SCAN+rVV10, 0.18 (21%) in optB88-vdW and 0.27 (30%) in RPBE. These are too few for a pass.", "A lower arrangement may exist. A fragment that is no step's reactant has seldom had such a start.", "Of 161 random states and tops on covered faces, a search twice as long from another seed found one lower by over 0.1 eV for 29 (18%), by 1.12 eV at most, and only a higher one for 25. It found one for 1 of the 2 that had none.", "In 14 random cases with no spin in the narrower cells, VASP's r²SCAN+rVV10 gave the saddles' heights over their two ends within 0.008 eV of this program's on average (1.0% of their mean size), and 0.04 eV at worst."], "search": "The learned potential PET-MAD relaxed 120 starts, and then 96 changes to the lowest. Some were set aside, as a spectator rose out of contact with the slab (32 starts); it bonded to a spectator (16 starts); one of the slab's atoms left its site (16 starts). Another learned potential relaxed the lowest again. DFT relaxed 2 of the proposed structures.", "reaction": "SiCl2(g) → SiCl2*", "its_energy_eV": {"covered": {"rev-vdW-DF2": -1.58, "r²SCAN+rVV10": -1.96, "optB88-vdW": -1.61, "RPBE": -0.43, "range": "1.53 eV, 110% of their mean size (0.38 eV without RPBE)", "signs": "agree"}, "clean": {"rev-vdW-DF2": -2.38, "r²SCAN+rVV10": -2.67, "optB88-vdW": -2.33, "RPBE": -1.65}}, "rise_from_the_clean_face_eV": {"rev-vdW-DF2": 0.79, "r²SCAN+rVV10": 0.71, "optB88-vdW": 0.72, "RPBE": 1.22, "range": "0.51 eV, 59% of their mean size (0.08 eV without RPBE)", "signs": "agree"}, "in_rev-vdW-DF2": {"bonded": "Si to 1 Mo and 1 Si", "bonded_on_the_clean_face": "Cl to 1 Mo; Si to 2 Mo and 1 Si", "bonds_to_the_slab_Å": {"Si2–Mo(s)": [2.45], "Si2–Si(s)": [2.92]}, "own_bonds_Å": {"Cl1–Si2": 2.05, "Si2–Cl3": 2.05}, "bader_charge_e": 0.17, "bader_charges_e": {"Cl1": -0.68, "Si2": 1.53, "Cl3": -0.68}, "work_function_eV": {"the_layer_alone": 6.37, "with_it": 6.13}, "wavenumbers_cm-1": "54 73 89 138 148 203 247 532 537", "to_the_nearest_spectators_Å": ["Si2–F(l) 2.60", "Cl3–F(l) 2.96", "Cl1–F(l) 3.12"], "structure_Å": "Cl1 0.00 0.00 2.53; Si2 1.23 -1.00 1.22; Cl3 2.75 -1.59 2.47; Mo(s) 0.97 -1.29 -1.20; Si(s) 2.51 0.85 -0.64; F(l) 2.61 1.19 0.97; F(l) 3.88 -2.99 0.13; F(l) -2.07 0.63 0.29"}, "doubts": ["Some of these results are doubtful; see the notes after them."], "notes_on_the_results": {"doubts": ["SiCl2*, with the layer, moves an atom of the slab by about 1.23 Å, so it doesn't simply lie on the face as that was cut."]}, "run_times": ["a search for a fragment's layers with the learned potential PET-MAD (104 atoms): 5,550 s on 16 vCPUs (AMD EPYC).", "anneals by molecular dynamics, and relaxations with a learned potential, and not DFT (92 atoms): 136 s on one shared H100.", "relaxations with a learned potential, and not DFT, 2 runs (92 to 95 atoms): 2 s each on one shared H100.", "rev-vdW-DF2 relaxation of a slab in our DFT code, 7 runs (92 to 95 atoms): 102 to 245 s each on 16 vCPUs (AMD EPYC, Intel Xeon).", "rev-vdW-DF2 single point on a slab in our DFT code, with a search for lower electronic states, 6 runs (92 to 95 atoms): 30 to 366 s each on 16 vCPUs (AMD EPYC, Intel Xeon).", "a search for a fragment's poses with the learned potential PET-MAD (75 atoms): 285 s on 16 vCPUs (AMD EPYC).", "a search for a fragment's poses among spectators with the learned potential PET-MAD (95 atoms): 1,867 s on 16 vCPUs (Intel Xeon).", "r²SCAN+rVV10 single point on a slab in our DFT code, with a search for lower electronic states, 3 runs (92 to 95 atoms): 126 to 704 s each on 16 vCPUs (AMD EPYC, Intel Xeon).", "optB88-vdW single point on a slab in our DFT code, with a search for lower electronic states, 3 runs (92 to 95 atoms): 56 to 87 s each on 16 vCPUs (AMD EPYC, Intel Xeon).", "RPBE single point on a slab in our DFT code, with a search for lower electronic states, 3 runs (92 to 95 atoms): 63 to 151 s each on 16 vCPUs (AMD EPYC, Intel Xeon).", "rev-vdW-DF2 force constants of an adsorbate by finite differences in our DFT code (95 atoms): 360 s on 16 vCPUs (AMD EPYC)."]}